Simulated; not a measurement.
{"formula": "Ta5W6Mo", "space_group": "Immm", "property": "optical response and colour of a metal", "method": {"name": "r²SCAN", "program": "dft", "known_error": "In our tests on 21 metals, its reflectance near 633 nm missed the measured one by 4 percentage points in the median, but by 19 to 28 in copper, TiN and AuAl₂, and in an earlier test by 38 in VN."}, "notes": ["The spectrum is that of independent particles, without local fields or spin–orbit coupling. The free electrons' damping isn't calculated, but taken as 0.1 eV. The transitions between bands are smeared by 0.1 eV, and their lifetimes, which would smooth peaks and dips, are left out.", "A reflectance is a flat surface's at normal incidence, and the colour is that of its mirror reflection in daylight. They and ε are means over polarisations. The film is free-standing and has that mean ε, and the sunlight is AM1.5G. The sphere is far smaller than the wavelength, and a value for a range is a mean over photon energy.", "The lowest plasmon is taken as the first energy at which ε₁ rises through zero with an ε₂ under 2, or under 5 if that zero is sharp."], "values": {"unscreened_plasma_energy_of_free_electrons_eV": 7.19, "least_unscreened_plasma_energy_over_polarisations_eV": 6.99, "polarisation_of_plasmon_and_onset": "none, as they are those of the mean ε", "lowest_plasmon_eV": null, "interband_onset_eV": null, "reflectance_percent": {"450 nm": 51, "550 nm": 51, "633 nm": 57, "650 nm": 59}, "permittivity_at_633_nm": {"ε1": -4.3, "ε2": 19}, "interband_ε2": {"0.5 eV": 43, "0.75 eV": 30, "1 eV": 24, "1.25 eV": 23, "1.5 eV": 26, "2 eV": 18, "3 eV": 19, "5 eV": 21}, "plasmonic_quality_−ε1/ε2_at_633_nm": 0.23, "colour_CIELAB": {"L*": 78, "a*": 3, "b*": 2, "C*": 3}, "sunlight_absorbed_by_an_opaque_piece_percent": 35, "daylight_through_a_10_nm_film_percent": 24, "width_of_hyperbolic_range_eV": 0.0, "absorption_of_a_small_sphere_in_water_um2_per_um3": {"400 to 700 nm": 13, "700 to 1350 nm": 4.4}, "mean_interband_ε2_from_800_to_2500_nm": 28}, "structure": {"cell": {"a": 4.549, "b": 6.426, "c": 13.633}, "sites": [["Ta", "2a", 0, 0, 0], ["Ta", "4i", 0, 0, 0.3328], ["Ta", "4j", 0.5, 0, 0.1663], ["W", "4h", 0, 0.2462, 0.5], ["W", "8l", 0, 0.2519, 0.1651], ["Mo", "2d", 0.5, 0, 0.5]], "relaxed_in": "r²SCAN", "starting_structure": "a calculated one from the Alexandria database"}, "ground_state": {"method": "r²SCAN", "program": "dft", "energy_above_hull_meV_per_atom": 34, "magnetic_order": "none"}, "notes_on_the_results": {"notes": ["The free electrons' plasma energy is 7.19 eV (7.1 along a, 7.5 along b and 7.0 along c). The mean ε₁ first rises through zero at 2.19 eV, but with an ε₂ of 18 that is too damped to count as a plasmon. The mean ε has no plasmon up to 24 eV.", "Up to 8 eV, the mean ε₂ of the transitions between bands has a local peak of 23 at 5.1 eV. It is already over 1 at 0.3 eV, the lowest energy that is looked at, so no onset is given.", "The absorption of a small sphere of it in water has no strong, clear peak between 0.5 and 5 eV. The sphere's plasmon needs ε₁ near −3.5 and a small ε₂.", "From 2.13 eV to 2.22 eV, ε₁ is negative for one polarisation and positive for another. But to count as hyperbolic it has to be larger in size than ε₂ in both, and no such range is 0.05 eV wide. Within that stretch it comes nearest at 2.18 eV, where ε is −0.20 + 18i along a, −0.60 + 18i along b and 0.54 + 18i along c."]}, "run_times": {"this_property": ["r²SCAN single point with independent-particle optics (12 atoms, 320 k-points, 160-point k-mesh for the optics, 204 bands, k·p interpolation between the k-points): 4.2 min on 4 vCPUs (AMD EPYC)."]}}